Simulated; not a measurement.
{"formula": "Mg7Si4O14(OH)2", "space_group": "C2", "property": "the elastic constants, and the bulk, shear and Young's moduli", "method": {"name": "small strains, starting from the crystal as relaxed in LAK", "program": "VASP 6.6.1", "run_in": "LAK", "as_run": ["VASP strained the relaxed crystal, in LAK."], "by_quantity": ["elastic constant C₁₁, elastic constant C₁₂, elastic constant C₁₃, elastic constant C₃₃, elastic constant C₄₄, elastic constant C₆₆: LAK; in the model cell's axes, which needn't be the real crystal's"], "in_general": "The cell is strained slightly along each independent direction, its atoms are relaxed, and the elastic constants are read from the stresses, in the ground state's own method and magnetic order. The moduli are Hill's means for a dense polycrystal at 0 K. They say how a perfect crystal gives at first, and nothing of when it yields or breaks. Our DFT code, VASP or ABINIT gives the forces and stresses, and our own scripts fit the constants to them. Outside our DFT code they also relax the atoms, and they correct VASP's stress for its cutoff.", "caveats": ["Real hydrous wadsleyite has its Mg vacancies mostly on one site, at random, with H on the O beside them. This is an ordered model of it."]}, "notes": ["VASP strained the relaxed crystal, in LAK."], "values": {"bulk_modulus_in_GPa": 149, "shear_modulus_in_GPa": 99, "Young's_modulus_in_GPa": 243}, "structure": {"cell": {"a": 10.196, "b": 11.607, "c": 5.669, "beta": 126.31}, "sites": [["Mg", "2a", 0, 0, 0], ["Mg", "2a", 0, 0.2696, 0], ["Mg", "2b", 0, -0.0075, 0.5], ["Mg", "4c", 0.2205, 0.635, 0.9793], ["Mg", "4c", 0.2275, 0.379, -0.0504], ["H", "4c", 0.0642, 0.1693, 0.4077], ["Si", "4c", 0.1372, 0.506, 0.3827], ["Si", "4c", 0.1342, 0.7618, 0.3887], ["O", "4c", 0.0108, 0.4013, 0.2513], ["O", "4c", 0.0051, 0.8697, 0.2546], ["O", "4c", 0.0197, 0.1288, 0.7704], ["O", "4c", 0.035, 0.6335, 0.2883], ["O", "4c", 0.2489, 0.5081, 0.26], ["O", "4c", 0.251, 0.5094, 0.7434], ["O", "4c", 0.2399, 0.7553, 0.2614], ["O", "4c", 0.2479, 0.7604, 0.7489]], "relaxed_in": "LAK", "starting_structure": "a guess, made by putting two H in place of one Mg in eight in wadsleyite from the Crystallography Open Database"}, "notes_on_the_results": {"notes": ["Elastic constants in GPa (atoms relaxed under strains of about 1%, x along a and y in the plane of a and b): C₁₁ = 272, C₁₂ = 67.0, C₁₃ = 90.2, C₂₂ = 310, C₂₃ = 74.8, C₃₃ = 304, C₄₄ = 95.9, C₅₅ = 97.3, C₆₆ = 90.8, C₁₅ = −25.9, C₂₅ = 14.7, C₃₅ = −13.3, C₄₆ = 4.6.", "A polycrystal, by Hill's mean: bulk modulus 149 GPa, shear modulus 99.1 GPa, Young's modulus 243 GPa, Poisson's ratio 0.23."]}, "run_times": {"this_calculation": ["The learned potential PET-OMat, finite-difference Hessian to precondition DFT's relaxation, 9 runs (29 atoms): 18 to 31 s each on 4 vCPUs (AMD EPYC), summing to 3.7 min.", "VASP, LAK relaxation in a fixed cell for the elastic constants, 9 runs (29 atoms, 72 k-points): from 5.7 min (3 steps) to 18 min (6 steps) on 16 vCPUs, summing to 99 min.", "Together these used 27 vCPU-hours."]}}